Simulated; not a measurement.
{"formula": "CsLaMgBr6", "space_group": "P-31c", "property": "band gap", "method": {"name": "HSE06, without phonons or spin–orbit coupling, but for the values that name the coupling", "program": "dft"}, "notes": ["The change that spin–orbit coupling makes to the gap is from HSE06 made self-consistent with it."], "structure": {"cell": {"a": 7.308, "c": 15.62}, "sites": [["Cs", "2b", 0, 0, 0], ["La", "2c", "1/3", "2/3", 0.25], ["Mg", "2d", "2/3", "1/3", 0.25], ["Br", "12i", 0.0265, 0.3845, 0.6473]], "relaxed_in": "r²SCAN+rVV10", "starting_structure": "a calculated one from the Alexandria database"}, "values": {"band_gap_eV": 5.54, "gap_type": "direct", "valence_top_at": "Γ", "conduction_bottom_at": "Γ", "least_direct_gap_eV": 5.54, "band_gap_with_spin_orbit_eV": 5.38, "least_direct_gap_with_spin_orbit_eV": 5.38}, "ground_state": {"method": "r²SCAN+rVV10", "program": "dft", "energy_above_hull_meV_per_atom": 88, "band_gap_eV": 4.56, "magnetic_order": "none"}, "notes_on_the_results": {"notes": ["The valence bands are as high at M, to within 0.01 eV."], "on_the_method": {"known_error": "In our tests on ten ionic halides to which it gave 4 to 6 eV, HSE06 was 1.1 to 2.6 eV narrower than the measured band gap."}}, "run_times": {"this_property": ["HSE06 single point with band energies (18 atoms, 12 k-points, bands at 2 k-points): 21 s on 16 vCPUs (AMD EPYC).", "r²SCAN+SOC single point with band energies (18 atoms, 12 k-points, with a search for the band edges over many further k-points): 17 s on 16 vCPUs (Intel Xeon).", "HSE06+SOC single point (18 atoms, 12 k-points): 54 s on 32 vCPUs (AMD EPYC).", "r²SCAN single point, 2 runs (18 atoms): 15 s (32 k-points) and 26 s (75 k-points) on 4 vCPUs (Intel Xeon).", "r²SCAN single point with band energies (18 atoms, 32 k-points, bands at 28 k-points): 13 s on 16 vCPUs (Intel Xeon).", "r²SCAN single point with band energies (18 atoms, 32 k-points, bands at 9 k-points): 15 s on 4 vCPUs (Intel Xeon).", "Together these used 46 vCPU-minutes."]}}